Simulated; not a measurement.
{"formula": "Ta3Mn4Ga", "space_group": "P4/mmm", "property": "magnetocrystalline anisotropy and orbital moments", "method": {"name": "r²SCAN with spin–orbit coupling, in the projected form, by second variation, summed by tetrahedra", "program": "dft", "known_error": "On 20 ferromagnetic metals in our tests, given their measured structures and orders, it had the measured easy direction for 16 and the anisotropy constant within a factor of two for 10, but another order can reverse its sign. r²SCAN has no unique form for spins that can tilt. On 60 random magnets with small cells, in the DFT code but with smearing, older PAW data and coarser k-meshes, the spin–orbit part in its multicollinear form, which we trust less, differed from the projected form's by a median of 21%, and had the other sign for 6. In the projected form, second variation came within 10% of self-consistent runs for 56 of the 58 of those that had both."}, "notes": ["These values belong to the calculated collinear order, which may well not be the real one, and another order would have others.", "With so heavy an element, second variation can be a third off a self-consistent result.", "The anisotropy is for 0 K, and includes the dipolar energy. We haven't tested the orbital moments against measurements.", "An element's sites are numbered as they come in the structure.", "The remaining notes are on the crystal's structure and ground state.", "r²SCAN can give a metal moments that are too large, or that the real one lacks, and can choose the wrong order.", "r²SCAN's large moments on Mn made several metals' volumes over 5% too large in our tests."], "caution": "The crystal's structure or ground state is in some doubt; see the notes after the results.", "structure": {"cell": {"a": 3.061, "c": 12.425}, "sites": [["Ta", "1a", 0, 0, 0], ["Ta", "2g", 0, 0, 0.2437], ["Mn", "2h", 0.5, 0.5, 0.1231], ["Mn", "2h", 0.5, 0.5, 0.3784], ["Ga", "1b", 0, 0, 0.5]], "relaxed_in": "r²SCAN", "starting_structure": "a calculated one from the Alexandria database"}, "values": {"anisotropy_constant_MJ_per_m3": -4.53, "anisotropy_energy_meV_per_magnetic_atom": -1.6, "easy_plane_at_right_angles_to": "c", "direction_is_clear_of_the_k_point_error": true, "field_that_turns_it_out_of_the_plane_T": 20, "spin_magnetisation_T": 0.58, "orbital_moments_μB": {"spins along c": {"Ta2": -0.019, "Mn1": 0.002, "Mn2": 0.005, "Ga": -0.005}, "spins along a": {"Ta2": -0.018, "Mn1": 0.006, "Mn2": 0.005, "Ga": -0.004}}}, "ground_state": {"method": "r²SCAN", "program": "dft", "energy_above_hull_meV_per_atom": 64, "magnetic_order": "ferromagnetic", "kind_of_order_is_decided_in_this_method": false}, "notes_on_the_results": {"notes": ["Spin–orbit coupling is added to the collinear state by second variation. In r²SCAN the spin moments within atomic spheres are Ta2 −0.27, Mn2 3.36, Ga −0.11 μB.", "The spins lie in the plane at right angles to c. Along c they cost 1.65 meV per magnetic atom more, so K = −4.53 MJ/m³, to within about 0.34 from the k-points and how they are summed.", "In meV per magnetic atom, the energy along a less that along c is made of −1.33 from spin–orbit coupling in second variation with smearing, −0.25 from removing the smearing and −0.07 from the dipolar fields between the atoms (without a sample's shape). Half the change in each element's spin–orbit energy is Ta −1.31, Mn +0.10, Ga −0.02. That splits what two elements cause together equally between them, and would add up to the first part if second order were exact.", "Orbital moments are means over a site's atoms, projected on orthogonalised (Löwdin) atomic orbitals, in second variation, and positive where parallel to the atom's spin.", "As a magnet it has no easy axis, and so no magnetic hardness.", "The dipolar part is summed over the spin density of the run without spin–orbit coupling. It leaves out each atom's field on itself, taking an atom to be all the points that lie nearest to it.", "In its projected form, r²SCAN sees the spin density only along the direction that is being tested, so a tilt of the spins away from that direction has no exchange field.", "The finest k-mesh has 11,664 points. The directions' energies are summed on it by tetrahedra, which have no smearing but converge more slowly with the k-mesh. The density, the spin and orbital moments and the elements' shares have a Gaussian smearing of 0.1 eV. The PAW data and the cutoff, of 528 eV, are the defaults of the DFT code.", "The remaining notes are on the crystal's structure and ground state.", "The magnetic order is undecided, since the lowest states are too close to rank with confidence."]}, "run_times": {"this_property": ["r²SCAN single point (8 atoms, 432 k-points, spin-polarised): 31 s on 4 vCPUs (Intel Xeon).", "NumPy and SciPy, dipolar sum over the spin density: 4 s on 4 vCPUs (Intel Xeon).", "r²SCAN single point with force-theorem magnetic anisotropy, continued from the converged state, 2 runs (8 atoms, 432 k-points, spin-polarised): 6.8 min (3,456-point k-mesh for the non-self-consistent bands) and 17 min (11,664-point k-mesh for the non-self-consistent bands) on 4 vCPUs (Intel Xeon).", "Together these used 97 vCPU-minutes."]}}